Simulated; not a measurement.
{"formula": "RbSrPu2I8", "space_group": "P2/m", "property": "magnetic ground state among collinear orders", "method": {"name": "r²SCAN+U (U = 1 eV on Pu)", "program": "dft", "known_error": "Our tests don't give its error for the magnetic order of a compound of Np or Pu, and it can choose the wrong order, or give one to a crystal that really has none."}, "notes": ["The moments are spins alone, and a site's is that within a sphere whose radius is about 0.4 of its atom's shortest bond.", "A label such as I1 counts that element's sites, in the structure's order.", "The values with spin–orbit coupling rest on a further run, with no atom moved and the spins started along c. All the others leave it out. A small change in an actinide's spin doesn't show that the coupling matters little.", "The polarisation is averaged over about 0.1 eV.", "In our tests, r²SCAN+U put plutonium's dihalides, Pu₂Cl₅ and Pu₂Br₅ 40 to 110 meV per atom below mixtures of the metal and the trihalide. That is doubtful, since a study of the phase diagram of Pu and PuCl₃ found no lower chloride (Los Alamos report LADC-5728).", "The moments on plutonium are the spins alone, without the orbital moment, which opposes the spin and is usually as large or larger. The real moments on plutonium, and their order, may be quite different, and in many such metals they vanish. With five 5f electrons plutonium's real moment is about 1 μB at most, and with six it is zero, so a larger spin here doesn't mean a larger real moment."], "caution": "Some of these results are doubtful; see the notes after them.", "structure": {"cell": {"a": 7.492, "b": 9.779, "c": 7.936, "beta": 91.22}, "sites": [["Rb", "1a", 0, 0, 0], ["Sr", "1b", 0, 0.5, 0], ["Pu", "2l", 0.5, 0.2513, 0.5], ["I", "2m", 0.2673, 0, 0.6287], ["I", "2n", 0.2595, 0.5, 0.6502], ["I", "4o", 0.2646, 0.2699, 0.1658]], "relaxed_in": "r²SCAN+U (U = 1 eV on Pu)", "starting_structure": "a calculated one from the Alexandria database"}, "values": {"magnetic_order": "ferromagnetic", "kind_of_order_is_decided_in_this_method": false, "net_moment_μB_per_formula_unit": 11.0, "magnetisation_T": 0.22, "site_moments_μB": {"Pu": 5.33, "I1": -0.04, "I2": -0.03}, "spin_polarisation_at_fermi_level_percent": 100, "whole_band_gap_of_the_insulating_spin_eV": 4.28, "with_spin_orbit": {"sizes_of_spin_moments_μB": {"Pu": 5.17}, "net_spin_moment_μB_per_formula_unit": 10.74}, "without_it_on_the_same_k_points": {"sizes_of_spin_moments_μB": {"Pu": 5.33}, "net_spin_moment_μB_per_formula_unit": 11.0}, "list_of_orders": [{"order": "parallel spins", "energy_meV_per_magnetic_atom": 0}, {"order": "spins opposed in none of the Pu–Pu pairs at 4.86 Å, all at 7.49 Å and none at 7.94 Å", "energy_meV_per_magnetic_atom": 0.0}, {"order": "spins opposed in none of the Pu–Pu pairs at 4.86 Å, none at 7.49 Å and all at 7.94 Å", "energy_meV_per_magnetic_atom": 0.1}, {"order": "spins opposed in none of the Pu–Pu pairs at 4.86 Å, all at 7.49 Å and all at 7.94 Å", "energy_meV_per_magnetic_atom": 0.2}, {"order": "spins opposed in all of the Pu–Pu pairs at 4.86 Å, none at 7.49 Å and none at 7.94 Å", "energy_meV_per_magnetic_atom": 6.8}]}, "ground_state": {"method": "r²SCAN+U", "program": "dft", "energy_above_hull_meV_per_atom": 41}, "notes_on_the_results": {"notes": ["By their coarse meshes of k-points, the list's energies can be several meV off.", "The magnetic order is undecided, since the lowest states are too close to rank with confidence. One of them has opposed spins and no net moment, and the values are for another.", "This is the lowest state found from 16 collinear starts. The list's distances and energies, per Pu, are from rougher runs with fewer k-points, on the structure relaxed from parallel spins. With the full k-points, and relaxed only where that promised a gain, the best other state lies within 0.1 meV per Pu of it. The list leaves out further states, from +7.0 up.", "The electrons with a U may settle in several states, and this is the lowest that a search found in this cell.", "The ground state's Fermi level lies about 0.1 eV above a gap of about 0.9 eV, with 1 electron between them for every 12 atoms, and about 0.1 eV below a gap of about 0.7 eV, with 1 hole between them for every 12 atoms. It is a half-metal, with its gap in the minority spin.", "The crystal comes out as a metal with its U, which suits insulators: a U favours moments, and an order of charges or orbitals that would open a gap can be missed."]}}